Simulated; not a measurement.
{"formula": "Sb3AsS6", "space_group": "P2_1/m", "property": "Mössbauer parameters", "of": {"nucleus": "121Sb"}, "method": {"name": "r²SCAN+rVV10", "program": "dft", "known_error": "In our tests its isomer shifts missed 16 measured ones by 0.5 mm/s on average, and its quadrupole couplings missed 83 measured ones of various elements, three of them Sb's, by 10% in the median."}, "notes": ["The parameters are for atoms at rest. Velocities are for the γ ray of 37.13 keV. The coupling is eQVzz, for the ground level's tabulated quadrupole moment Q of −543 mb (Stone, IAEA, INDC(NDS)-0833, 2021). A site's number counts its element's sites in the structure's order.", "The isomer shift is against InSb, from the density at the nucleus by a straight line that is fitted to the measured shifts of 16 sites. In our tests that line put InSb itself at +0.47 mm/s, and not at zero. How well it ranks similar crystals hasn't been tested.", "Spin–orbit coupling is left out, which can move the gradients at and beside Sb. In our tests it moved some heavy elements' by next to nothing, and Bi's in Bi₂Se₃ by over half."], "caution": "The crystal's structure or ground state is in some doubt; see the notes after the results.", "values": {"sites": {"Sb1": {"isomer_shift_mm_per_s": -6.27, "quadrupole_coupling_mm_per_s": 9.67, "Vzz_1e21_V_per_m2": -22.1, "asymmetry": 0.13, "Vzz_axis": "towards a neighbouring S"}, "Sb2": {"isomer_shift_mm_per_s": -5.14, "quadrupole_coupling_mm_per_s": 12.87, "Vzz_1e21_V_per_m2": -29.4, "asymmetry": 0.1, "Vzz_axis": "along a"}, "Sb3": {"isomer_shift_mm_per_s": -7.51, "quadrupole_coupling_mm_per_s": -3.7, "Vzz_1e21_V_per_m2": 8.44, "asymmetry": 0.42, "Vzz_axis": "at 80° to its shortest bond (to S)"}}, "mean_isomer_shift_mm_per_s": -6.31}, "structure": {"cell": {"a": 11.355, "b": 3.761, "c": 11.848, "beta": 102.1}, "sites": [["Sb", "2e", 0.0616, 0.25, 0.1459], ["Sb", "2e", 0.4484, 0.25, 0.6696], ["Sb", "2e", 0.8478, 0.25, 0.4209], ["As", "2e", 0.6818, 0.25, 0.9557], ["S", "2e", 0.1076, 0.25, 0.4256], ["S", "2e", 0.114, 0.25, 0.9549], ["S", "2e", 0.2736, 0.25, 0.7514], ["S", "2e", 0.4476, 0.25, 0.111], ["S", "2e", 0.6315, 0.25, 0.4755], ["S", "2e", 0.7678, 0.25, 0.7962]], "relaxed_in": "r²SCAN+rVV10", "starting_structure": "a calculated one from the Alexandria database"}, "ground_state": {"method": "r²SCAN+rVV10", "program": "dft", "energy_above_hull_meV_per_atom": 73, "magnetic_order": "none"}, "notes_on_the_results": {"notes": ["By Löwdin's projections, Sb1's valence shell holds 1.87 s and 2.38 p electrons, of which the p orbital along the axis of Vzz holds 0.88 electrons, and the two across it 0.75 each on average; Sb2's valence shell holds 1.84 s and 2.44 p electrons, of which the p orbital along the axis of Vzz holds 0.94 electrons, and the two across it 0.75 each on average; Sb3's valence shell holds 1.92 s and 2.31 p electrons, of which the p orbital along the axis of Vzz holds 0.75 electrons, and the two across it 0.78 each on average. These counts move charge from anions to cations, so they compare only between sites with like neighbours, and to about 0.03 electron. In our tests an imbalance of under 0.2 electron followed the gradient poorly. In a few test crystals an s electron was worth about −19 mm/s of shift, and a p electron +1.", "The remaining notes are on the crystal's structure and ground state.", "The crystal's relaxation moved far from the starting structure.", "Started from a learned potential's guess instead, DFT relaxes the crystal into another form, with space group P2_1/m and 25.17 Å³ per atom, which is 9 meV per atom lower.", "Another structure of this formula, one from the Materials Project in space group Pmc2_1, lies 52 meV per atom below the crystal.", "In r²SCAN+rVV10, a gap as narrow as this crystal's is often half the real one, or less."]}, "run_times": {"this_property": ["r²SCAN+rVV10 single point with electric field gradients (20 atoms, 90 k-points): 14 s on 16 vCPUs (AMD EPYC).", "r²SCAN+rVV10 single point (20 atoms, 90 k-points): 11 s on 16 vCPUs (AMD EPYC).", "Together these used 6.7 vCPU-minutes."]}}